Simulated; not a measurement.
{"formula": "Ba6AgO2", "space_group": "C2/c", "property": "electric field gradients and quadrupole couplings", "method": {"name": "r²SCAN+rVV10", "program": "dft", "known_error": "In our tests on 74 crystals, none a known magnet or with a U, 83 quadrupole couplings lay typically 10% from the measured ones, but small ones can be far off, and in four salts with nearly degenerate d orbitals Fe's Mössbauer splittings were mostly 1.6 to 3 times too large."}, "notes": ["The gradients are for atoms at rest. Vzz is the tensor's principal value of largest size. A coupling is the size of eQVzz/h, for the isotope's tabulated quadrupole moment Q (Stone, IAEA, INDC(NDS)-0833, 2021). A site's number counts its element's sites in the structure's order.", "The remaining notes are on the crystal's structure and ground state.", "r²SCAN+rVV10 can give a metal moments that are too large, or that the real one lacks, and can choose the wrong order."], "caution": "Some of these results are doubtful; see the notes after them.", "values": {"sites": {"Ba1": {"Vzz_1e21_V_per_m2": -17.8, "asymmetry": 0.08, "isotope": "137Ba", "quadrupole_coupling_size_MHz": 102, "highest_NQR_line_MHz": 50.9}, "Ba2": {"Vzz_1e21_V_per_m2": -16.3, "asymmetry": 0.38, "isotope": "137Ba", "quadrupole_coupling_size_MHz": 93.2, "highest_NQR_line_MHz": 47.7}, "Ba3": {"Vzz_1e21_V_per_m2": -19.4, "asymmetry": 0.53, "isotope": "137Ba", "quadrupole_coupling_size_MHz": 111, "highest_NQR_line_MHz": 57.9}, "Ag": {"Vzz_1e21_V_per_m2": null}, "O": {"Vzz_1e21_V_per_m2": -0.62, "asymmetry": 0.83, "isotope": "17O", "quadrupole_coupling_size_MHz": 0.382, "highest_NQR_line_MHz": 0.104}}}, "structure": {"cell": {"a": 15.276, "b": 14.128, "c": 7.7, "beta": 104.53}, "sites": [["Ba", "8f", 0.1236, 0.2202, 0.1203], ["Ba", "8f", 0.1307, 0.4116, 0.6608], ["Ba", "8f", 0.153, 0.0618, 0.5739], ["Ag", "4e", 0, 0.3992, 0.25], ["O", "8f", 0.2022, 0.0793, 0.2798]], "relaxed_in": "r²SCAN+rVV10", "starting_structure": "a calculated one from the Alexandria database"}, "ground_state": {"method": "r²SCAN+rVV10", "program": "dft", "energy_above_hull_meV_per_atom": 55, "magnetic_order": "ferromagnetic", "kind_of_order_is_decided_in_this_method": false}, "notes_on_the_results": {"notes": ["In 10²¹ V/m², Vzz comes out as +5.32 (asymmetry 0.87) at Ag. That isn't given as a value, since it changes much with the k-points.", "At O, a coarser mesh of k-points changes the gradient by 21%.", "By Löwdin's projections, O's p orbital along the axis of Vzz holds 1.66 electrons, and the two across it 1.66 each on average. These counts move charge from anions to cations, so they compare only between sites with like neighbours, and to about 0.03 electron. In our tests an imbalance of under 0.2 electron followed the gradient poorly.", "At Ba1, Ba2 and Ba3, a coarser mesh of k-points may change the gradient by up to a quarter, or by 0.04 × 10²¹ V/m² where it is small.", "The gradients are those of the magnetic state, whose order, uneven filling of the orbitals or slight distortion can give a site a gradient or an asymmetry that the structure's symmetry forbids. Where it makes a site's atoms differ, the largest is given. Vzz runs from −0.62 to +0.62 at O, from −16.3 to −15.7 at Ba2 and from −4.47 to +5.32 at Ag. An NQR line leaves out the hyperfine field of that order, which would split it.", "Where the asymmetry is near 1, Vzz's sign and axis say little.", "The remaining notes are on the crystal's structure and ground state.", "The magnetic order is undecided, since a rougher run with opposed spins, which are slight within the atomic spheres, ended near or below parallel spins and wasn't followed up.", "A distortion to a lower symmetry shifts atoms by up to 0.02 Å, which is averaged out in the structure that is given."]}, "run_times": {"this_property": ["r²SCAN+rVV10 single point with electric field gradients, with its SCF unconverged, 2 runs (18 atoms, 288 k-points, spin-polarised): 25 to 53 min each on 16 vCPUs (AMD EPYC).", "r²SCAN+rVV10 single point with electric field gradients (18 atoms, 288 k-points, spin-polarised): 34 min on 32 vCPUs (AMD EPYC).", "r²SCAN+rVV10 single point with electric field gradients (18 atoms, 147 k-points, spin-polarised): 46 min on 16 vCPUs (AMD EPYC).", "r²SCAN+rVV10 single point, 2 runs (18 atoms, 147 k-points, spin-polarised): 47 to 59 min each on 16 vCPUs (AMD EPYC).", "Together these used 80 vCPU-hours."]}}